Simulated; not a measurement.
{"formula": "Al2O3", "crystal": "Al2O3", "space_group": "R-3c", "property": "how much a point defect lowers the lattice thermal conductivity", "of": {"defect": "Be on Al's site", "site": "12c (0, 0, 0.1482)", "charge": -1, "unpaired_electrons": 0, "guest's_distance_from_that_site_in_r²SCAN_Å": 0.56, "masses_amu": {"Be": 9.0, "Al": 27.0}, "1e20_per_cm3_as_percent_of_the_atoms": 0.085}, "series": ["Defects on Al's site in Al2O3, at a charge of −1, as scatterers of heat", "Be on Al's site in Al2O3, at each charge, as a scatterer of heat", "Be on Al's site in different crystals, at a charge of −1, as a scatterer of heat"], "method": {"programs": "VASP 6.6.1 for the forces, phono3py 4.13 for three-phonon scattering and the Boltzmann equation, FourPhonon 1.3 for four-phonon scattering, and our own scripts for the sum over the three lowest branches, isotope scattering (by Tamura's formula), relaxations, force constants and T-matrix", "steps": ["The defect's spin and starting structure were taken from a separate search of ours in VASP, among several structures.", "It was relaxed in r²SCAN in supercells of 80 and 160 sites, and from r²SCAN's structure in HSE06 and in PBEsol in 80, each at that method's own lattice constants, in a uniform background charge. Its distances and stretching constants are given for the large supercell in r²SCAN, and for the small one in the other two.", "In each of those, force constants were calculated for the guest and its first neighbours, and for any far-moved or spin-bearing atoms and their neighbours, by moves of ±0.02 Å, with symmetry used for equivalent atoms. In r²SCAN's small supercell that was done for the nearest 11 atoms, out to about the second neighbours, and every method takes the outer ones' part from there. HSE06 and PBEsol take the change from the small supercell to the large one from r²SCAN. Further out, to about 8 Å, the change in the force constants comes from the defect's strain and the pure crystal's third-order constants.", "Each phonon's rate of scattering is the T-matrix's, which holds to all orders for one defect in an endless crystal (after Mingo and others, 2010). It's averaged over the defect's orientations, multiplied by the concentration, and added to the phonon's other rates. A rate that is given for a frequency is a weighted mean over the phonons within about 12% of it, each scaled to it as the fourth power (or within about 20% and as the square, for the pure crystal's). So near a sharp resonance it can be far from the rate at that very frequency. Mass and bonds interfere, so their separate parts don't add up to the whole. A resonance here is a frequency at which one scattering channel's phase shift rises through an odd multiple of π/2, where that channel scatters as strongly as it can. It may be sharp or very broad, and is counted only if the shift goes on by at least 0.1π before it falls back. The shifts are found with the crystal's spectrum smoothed over about 0.2% of its highest frequency, so a resonance that needs a sharper feature of that spectrum, such as a flat band's edge, isn't counted. In 200 tests on coarser grids of frequencies and wavevectors, 96% gave the same result within 3%. In the others the lowest resonance moved by up to 60%, or was found on only one grid.", "The pure crystal was relaxed in each method, at 0 K and with no thermal expansion. HSE06's was relaxed in r²SCAN with the hybrid's change in the forces and stress added, as found in a supercell of 80 atoms.", "Its harmonic force constants come from moving each atom by ±0.02 Å, in r²SCAN in a supercell of 160 atoms. HSE06's and PBEsol's are those, plus the method's own difference from r²SCAN in 80 atoms. Each supercell has one k-point, away from Γ, and a cutoff of 420 eV. The dipoles' long-range part has VASP's Born charges in PBEsol, and the electronic permittivity in r²SCAN from our DFT code. It's multiplied by 1.01 in HSE06 and 0.92 in PBEsol, as fitted to their distant force constants.", "Its third- and fourth-order constants were fitted to the forces in small, randomly shaken supercells, in r²SCAN and in PBEsol. HSE06 has no fit of its own. It takes r²SCAN's, with the third order multiplied by 0.99, the ratio of the two methods' cubic forces in one shaken supercell.", "The conductivity is the lattice's alone, with three-phonon, four-phonon and natural isotope scattering, and is a mean over directions unless one is named. Relaxation times were summed over a mesh of 2,535 wavevectors, except in the three lowest branches, which our own script summed over 6,000 distinct ones that crowd towards Γ. There the three- and four-phonon rates are interpolated, with the three-phonon ones near Γ calculated on meshes two and four times as fine. For longer waves than were calculated, both are taken to fall as the square of the frequency. What the full solution of the Boltzmann equation adds to the relaxation times' result was taken from a mesh of 441 wavevectors, and the tunnelling between branches was added."], "known_error": "This method missed our pass mark against measurements at 300 K. For 11 impurities that give few free carriers, r²SCAN's added thermal resistivity is typically off by a factor of 1.6, either way, where the mark was 1.5. The worst three are off by 2.5 to 3, and the conductivity itself typically by 22%. Of 21 pairs of their samples that differ clearly, 15 are in the right order. A twelfth impurity gave no result. No oxide is in that check. It's much worse for dopants that give free carriers. For five in Si, 3C-SiC and GaN, the measured added resistivity is typically four times r²SCAN's, and can be far more, probably because the carriers' own scattering is left out. So these values aren't those of a crystal with that many free carriers. The change in the force constants is cut off beyond the nearest atoms, in every method alike. Against r²SCAN's own forces for a frozen sound wave, on ten dopants, that put the bonds' part of the scattering off by about 10% in the middle of the acoustic band, and by a typical factor of 1.5 (2.7 at worst) at the lowest frequencies tested, either way. Against published calculations of 12 defects, r²SCAN's added resistivity is within 40% for nine. For three shallow dopants it's about two to four times smaller than theirs, which we haven't explained."}, "results": {"r²SCAN": {"mean_conductivity_at_300_K_without_free_carriers_W_per_m_K": {"pure": 38.8, "1e17 per cm³": 38.8, "1e18 per cm³": 38.8, "1e19 per cm³": 38.2, "1e20 per cm³": 34.1, "1e21 per cm³": 22.5}, "defects_per_cm3_that_lower_it_by": {"a tenth": 7.6e+19, "half": "over 1e21"}, "with_1e20_defects_per_cm3": {"fall_at_300_K_percent": 12, "added_thermal_resistivity_at_300_K_m_K_per_kW": 3.6, "conductivity_at_300_K_with_part_of_the_scattering_W_per_m_K": {"the change of mass alone": 37.8, "the change of the bonds alone": 33.6}, "other_conductivities_W_per_m_K": {"across c, at 300 K": {"pure": 38.9, "with_defects": 34.6}, "along c, at 300 K": {"pure": 38.7, "with_defects": 32.9}, "at 200 K": {"pure": 76.0, "with_defects": 61.6}, "at 400 K": {"pure": 26.5, "with_defects": 24.2}, "at 600 K": {"pure": 16.7, "with_defects": 15.8}, "with boundaries that limit free paths to 20 nm, at 300 K": {"pure": 13.3, "with_defects": 11.9}, "with boundaries that limit free paths to 100 nm, at 300 K": {"pure": 22.5, "with_defects": 19.4}, "with boundaries that limit free paths to 1000 nm, at 300 K": {"pure": 32.2, "with_defects": 27.7}}, "below_which_half_of_the_heat_is_carried_by_relaxation_times_at_300_K": {"frequency_THz": {"pure": 5.1}, "free_path_nm": {"pure": 53}}, "mean_scattering_rates_of_phonons_at_300_K_per_ns": {"2 THz": {"by_the_defects": 0.23, "by_their_mass_alone": 0.03, "by_their_bonds_alone": 0.23, "in_the_pure_crystal": 33}, "3 THz": {"by_the_defects": 1.2, "by_their_mass_alone": 0.15, "by_their_bonds_alone": 1.6, "in_the_pure_crystal": 75}, "4 THz": {"by_the_defects": 4.1, "by_their_mass_alone": 0.49, "by_their_bonds_alone": 44, "in_the_pure_crystal": 130}, "6 THz": {"by_the_defects": 46, "by_their_mass_alone": 2.8, "by_their_bonds_alone": 40, "in_the_pure_crystal": 260}, "8 THz": {"by_the_defects": 64, "by_their_mass_alone": 12, "by_their_bonds_alone": 65, "in_the_pure_crystal": 360}, "12 THz": {"by_the_defects": 90, "by_their_mass_alone": 20, "by_their_bonds_alone": 92, "in_the_pure_crystal": 350}}}, "lowest_resonance": {"frequency_THz": 6.9}, "the_guest's_neighbours": [{"to": "3 O", "distance_Å": 1.63, "stretching_constant_eV_per_Å2": 5.9}, {"to": "3 O", "distance_Å": 2.47, "stretching_constant_eV_per_Å2": -2.3}], "Al's_neighbours_in_the_pure_crystal": [{"to": "3 O", "distance_Å": 1.85, "stretching_constant_eV_per_Å2": 6.7}, {"to": "3 O", "distance_Å": 1.97, "stretching_constant_eV_per_Å2": 1.5}], "principal_stiffnesses_against_moving_that_atom_alone_eV_per_Å2": {"Be": [4.9, 16.4, 16.4], "Al in the pure crystal": [20.3, 23.0, 23.0]}}, "HSE06": {"mean_conductivity_at_300_K_without_free_carriers_W_per_m_K": {"pure": 36.7, "1e17 per cm³": 36.7, "1e18 per cm³": 36.6, "1e19 per cm³": 36.0, "1e20 per cm³": 32.2, "1e21 per cm³": 21.4}, "defects_per_cm3_that_lower_it_by": {"a tenth": 7.7e+19, "half": "over 1e21"}, "with_1e20_defects_per_cm3": {"fall_at_300_K_percent": 12, "added_thermal_resistivity_at_300_K_m_K_per_kW": 3.8, "conductivity_at_300_K_with_part_of_the_scattering_W_per_m_K": {"the change of mass alone": 35.7, "the change of the bonds alone": 31.8}, "other_conductivities_W_per_m_K": {"across c, at 300 K": {"pure": 36.7, "with_defects": 32.7}, "along c, at 300 K": {"pure": 36.6, "with_defects": 31.2}, "at 200 K": {"pure": 71.3, "with_defects": 57.9}, "at 400 K": {"pure": 25.2, "with_defects": 23.0}, "at 600 K": {"pure": 15.9, "with_defects": 15.1}, "with boundaries that limit free paths to 20 nm, at 300 K": {"pure": 12.9, "with_defects": 11.6}, "with boundaries that limit free paths to 100 nm, at 300 K": {"pure": 21.5, "with_defects": 18.6}, "with boundaries that limit free paths to 1000 nm, at 300 K": {"pure": 30.5, "with_defects": 26.3}}, "below_which_half_of_the_heat_is_carried_by_relaxation_times_at_300_K": {"frequency_THz": {"pure": 5.1}, "free_path_nm": {"pure": 51}}, "mean_scattering_rates_of_phonons_at_300_K_per_ns": {"2 THz": {"by_the_defects": 0.25, "by_their_mass_alone": 0.031, "by_their_bonds_alone": 0.25, "in_the_pure_crystal": 35}, "3 THz": {"by_the_defects": 1.3, "by_their_mass_alone": 0.16, "by_their_bonds_alone": 1.8, "in_the_pure_crystal": 80}, "4 THz": {"by_the_defects": 4.5, "by_their_mass_alone": 0.51, "by_their_bonds_alone": 65, "in_the_pure_crystal": 140}, "6 THz": {"by_the_defects": 55, "by_their_mass_alone": 2.9, "by_their_bonds_alone": 42, "in_the_pure_crystal": 280}, "8 THz": {"by_the_defects": 64, "by_their_mass_alone": 13, "by_their_bonds_alone": 65, "in_the_pure_crystal": 380}, "12 THz": {"by_the_defects": 93, "by_their_mass_alone": 21, "by_their_bonds_alone": 94, "in_the_pure_crystal": 380}}}, "lowest_resonance": {"frequency_THz": 6.6}, "the_guest's_neighbours": [{"to": "3 O", "distance_Å": 1.62, "stretching_constant_eV_per_Å2": 6.4}, {"to": "3 O", "distance_Å": 2.48, "stretching_constant_eV_per_Å2": -2.3}], "Al's_neighbours_in_the_pure_crystal": [{"to": "3 O", "distance_Å": 1.85, "stretching_constant_eV_per_Å2": 6.4}, {"to": "3 O", "distance_Å": 1.97, "stretching_constant_eV_per_Å2": 1.4}], "principal_stiffnesses_against_moving_that_atom_alone_eV_per_Å2": {"Be": [4.9, 17.1, 17.1], "Al in the pure crystal": [19.9, 22.7, 22.7]}}, "PBEsol": {"mean_conductivity_at_300_K_without_free_carriers_W_per_m_K": {"pure": 35.9, "1e17 per cm³": 35.9, "1e18 per cm³": 35.8, "1e19 per cm³": 35.2, "1e20 per cm³": 31.2, "1e21 per cm³": 20.2}, "defects_per_cm3_that_lower_it_by": {"a tenth": 6.9e+19, "half": "over 1e21"}, "with_1e20_defects_per_cm3": {"fall_at_300_K_percent": 13, "added_thermal_resistivity_at_300_K_m_K_per_kW": 4.2, "conductivity_at_300_K_with_part_of_the_scattering_W_per_m_K": {"the change of mass alone": 35.0, "the change of the bonds alone": 31.0}, "other_conductivities_W_per_m_K": {"across c, at 300 K": {"pure": 36.1, "with_defects": 31.9}, "along c, at 300 K": {"pure": 35.5, "with_defects": 29.8}, "at 200 K": {"pure": 69.5, "with_defects": 55.3}, "at 400 K": {"pure": 24.7, "with_defects": 22.3}, "at 600 K": {"pure": 15.6, "with_defects": 14.7}, "with boundaries that limit free paths to 20 nm, at 300 K": {"pure": 12.7, "with_defects": 11.4}, "with boundaries that limit free paths to 100 nm, at 300 K": {"pure": 21.2, "with_defects": 18.1}, "with boundaries that limit free paths to 1000 nm, at 300 K": {"pure": 29.9, "with_defects": 25.5}}, "below_which_half_of_the_heat_is_carried_by_relaxation_times_at_300_K": {"frequency_THz": {"pure": 5.0}, "free_path_nm": {"pure": 49}}, "mean_scattering_rates_of_phonons_at_300_K_per_ns": {"2 THz": {"by_the_defects": 0.29, "by_their_mass_alone": 0.034, "by_their_bonds_alone": 0.31, "in_the_pure_crystal": 36}, "3 THz": {"by_the_defects": 1.6, "by_their_mass_alone": 0.17, "by_their_bonds_alone": 3.0, "in_the_pure_crystal": 81}, "4 THz": {"by_the_defects": 6.3, "by_their_mass_alone": 0.56, "by_their_bonds_alone": 99, "in_the_pure_crystal": 140}, "6 THz": {"by_the_defects": 88, "by_their_mass_alone": 3.3, "by_their_bonds_alone": 67, "in_the_pure_crystal": 280}, "8 THz": {"by_the_defects": 67, "by_their_mass_alone": 15, "by_their_bonds_alone": 74, "in_the_pure_crystal": 360}, "12 THz": {"by_the_defects": 86, "by_their_mass_alone": 23, "by_their_bonds_alone": 86, "in_the_pure_crystal": 380}}}, "lowest_resonance": {"frequency_THz": 5.9}, "the_guest's_neighbours": [{"to": "3 O", "distance_Å": 1.65, "stretching_constant_eV_per_Å2": 5.3}, {"to": "3 O", "distance_Å": 2.41, "stretching_constant_eV_per_Å2": -2.4}], "Al's_neighbours_in_the_pure_crystal": [{"to": "3 O", "distance_Å": 1.86, "stretching_constant_eV_per_Å2": 6.4}, {"to": "3 O", "distance_Å": 1.97, "stretching_constant_eV_per_Å2": 1.6}], "principal_stiffnesses_against_moving_that_atom_alone_eV_per_Å2": {"Be": [4.4, 14.6, 14.6], "Al in the pure crystal": [19.0, 21.7, 21.7]}}}, "agreement": "At 300 K, 1e20 of these defects per cm³ lower the mean conductivity by 12% in r²SCAN, 12% in HSE06 and 13% in PBEsol. So the methods agree closely on the added resistivity, whose largest value is 1.16 times the smallest. Beside that of the Al that it replaces, the guest's mean stiffness is 43% lower in r²SCAN, 40% lower in HSE06 and 46% lower in PBEsol. In every method the change of the bonds alone scatters more than that of mass. The lowest resonance is at 6.9 THz in r²SCAN, 6.6 THz in HSE06 and 5.9 THz in PBEsol.", "structure": {"host": {"cell_in_Å": {"r²SCAN": {"a": 4.754, "c": 12.98}, "HSE06": {"a": 4.751, "c": 12.973}, "PBEsol": {"a": 4.773, "c": 13.008}}, "sites_in_r²SCAN": [["Al", "12c", 0.0, 0.0, 0.1482], ["O", "18e", 0.3063, 0.0, 0.25]], "starting_structure": "a measured one from the Crystallography Open Database"}, "the_guest's_place_in_r²SCAN_as_fractions_of_the_cell": [0.0, 0.0, 0.105], "nearby_atoms_in_r²SCAN_in_Å_from_the_guest_with_x_along_a_and_y_in_the_plane_of_a_and_b": [["Be", 0.0, 0.0, 0.0], ["O", 0.89, 1.32, -0.32], ["O", -1.59, 0.11, -0.32], ["O", 0.7, -1.43, -0.32], ["O", 1.52, -0.01, 1.95], ["O", -0.75, 1.32, 1.95], ["O", -0.77, -1.31, 1.95], ["Al", -2.29, 1.34, 1.05], ["Al", -0.01, -2.65, 1.05], ["Al", 2.3, 1.31, 1.05], ["Al", -2.37, -1.37, -1.13], ["Al", 0.0, 2.74, -1.13], ["Al", 2.37, -1.37, -1.13], ["O", -0.92, -1.37, -2.47], ["O", -0.73, 1.48, -2.47], ["O", 1.65, -0.11, -2.47], ["Al", 0.0, 0.0, 3.04], ["O", -1.64, 2.63, -0.29], ["O", 3.1, 0.1, -0.29], ["O", -1.46, -2.74, -0.29]]}, "notes": {"on all the methods": ["These values are for this defect alone, spread at random, with no clusters or precipitates. The higher concentrations may be far more than the crystal can dissolve.", "A charged defect comes with free carriers or with other defects that balance its charge, and their own scattering is left out, as is any heat that carriers conduct. For a shallow dopant, the free carriers can scatter more than the dopant does.", "The charge's pull on the ions is included only within the supercell. In 16 tests in r²SCAN, carrying it on to 11 Å by Coulomb's law typically raised the added resistivity by about 10% (from −4 to +21%), so it's probably a little low here, unless other charges screen that pull. The rates at the lowest frequencies typically rose by half, and at most nearly threefold, while some others fell. In 56 more tests it moved the lowest resonance by over 10% in about a tenth, and at most by a factor of two.", "In r²SCAN the guest has moved 0.6 Å off the site of the Al that it replaces, so it isn't a plain substitution.", "Spin–orbit coupling is left out.", "In r²SCAN, the added resistivity at 1e20 per cm³ changes by 0.28% without the finest mesh of wavevectors, by relaxation times, and by 7.4% if the second neighbours' own force constants come from the strain alone.", "One of the pure crystal's shear moduli can be found from its long waves in two ways, which elasticity requires to agree. As speeds of sound, they differ by 7% in r²SCAN, probably from errors in the supercell's most distant force constants. ", "The pure crystal's own force constants and scattering rates were calculated once beforehand, in 304 core-hours, which the runs below leave out.", "VASP prints its BRMIX warning once in a charged cell's first, rough run, since that starts from neutral atoms' density. That one is harmless."]}, "run_times": ["r²SCAN relaxation in VASP, 2 runs (80 to 160 atoms): 378 to 574 s each on 16 vCPUs (AMD EPYC).", "r²SCAN force constants in VASP, 3 runs (80 to 160 atoms): 814 to 2,095 s each on 16 vCPUs (AMD EPYC, Intel Xeon).", "the change in the force constants, and the supercell's stability, 4 runs: 1 to 3 s each on 4 vCPUs (AMD EPYC).", "the T-matrix, and the Boltzmann equation in phono3py, 3 runs: 167 to 240 s each on 16 vCPUs (AMD EPYC, Intel Xeon).", "the scattering's phase shifts, for any resonances, 3 runs: 54 to 74 s each on 16 vCPUs (AMD EPYC).", "HSE06 relaxation in VASP (80 atoms): 444 s on 16 vCPUs (AMD EPYC).", "HSE06 force constants in VASP (80 atoms): 3,372 s on 16 vCPUs (Intel Xeon).", "PBEsol relaxation in VASP (80 atoms): 162 s on 16 vCPUs (AMD EPYC).", "PBEsol force constants in VASP (80 atoms): 543 s on 16 vCPUs (AMD EPYC)."]}